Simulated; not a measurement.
{"formula": "Rb2GeS3", "space_group": "C2/m", "property": "lattice thermal conductivity", "of": {"temperature_K": 600}, "method": {"name": "the phonons' Boltzmann equation with three-phonon, four-phonon and isotope scattering, and wave-like tunnelling between branches, on forces from r²SCAN+rVV10", "program": "The DFT code, phono3py 4.13 and FourPhonon 1.3, with our own scripts for the force constants", "known_error": "In our tests near 300 K, some in PBEsol, crystals that were too anharmonic for this method or had imaginary modes came out at 0.3 to 4 times the measured value."}, "notes": ["An element's sites are numbered in the order in which the structure lists them.", "Wavevectors q are in the reciprocal axes of the conventional cell.", "The remaining notes are on the crystal's structure and ground state.", "The gap in r²SCAN+rVV10 is typically 20 to 30% too narrow, by our tests."], "caution": "Some of these results are doubtful; see the notes after them.", "values": {"conductivity_W_per_m_K": null}, "structure": {"cell": {"a": 13.328, "b": 6.864, "c": 9.581, "beta": 124.89}, "sites": [["Rb", "4i", 0.082, 0, 0.3626], ["Rb", "4i", 0.3059, 0, 0.1844], ["Ge", "4i", 0.3804, 0, 0.8144], ["S", "4g", 0, 0.2552, 0], ["S", "4i", 0.2035, 0, 0.7739], ["S", "4i", 0.3873, 0, 0.5949]], "relaxed_in": "r²SCAN+rVV10", "starting_structure": "a measured one from the Crystallography Open Database"}, "ground_state": {"method": "r²SCAN+rVV10", "program": "dft", "energy_above_hull_meV_per_atom": 0, "magnetic_order": "none"}, "notes_on_the_results": {"notes": ["The conductivity isn't settled, since at 600 K the calculated widths of its phonons are on average 14.5% of their frequencies, and we trust this perturbation theory only up to 8%. Without four-phonon scattering, whose calculated rates are unsure once they are so high, the mean width would be 8.6%. The fitted force constants give no imaginary phonon.", "The solution itself came to 0.42 W/(m K), as a mean over directions. That and the figures below may be far off, and count as no values. In our tests, crystals that were too anharmonic mostly came out at 0.4 to 0.9 times their measured conductivities, but CuI at 4 times. The force constants were fitted to the forces in 118 randomly displaced supercells, with Born charges found by perturbation theory with r²SCAN.", "By direction, the solution came to 0.38 W/(m K) along a, 0.45 along b and 0.36 along c, and its principal values are 0.34, 0.45 and 0.47. The lowest lies 19° from c.", "The heat capacity is 1.35 MJ/(m³ K). In displacements as large as classical thermal motion's, the cubic forces are 29% of the harmonic ones. The strongest bonds set that figure, which says little of a loosely held atom. Over all the modes, most of which carry little heat, the phonons' widths are on average 14.5% of their frequencies, and would be 8.6% without four-phonon scattering. Four-phonon collisions make 38% of the scattering of those that carry the heat.", "Half of the heat is carried by phonons below 31 cm⁻¹, and nine tenths below 87, in a spectrum that reaches 465 and whose widest gap runs from 222 to 272. Half is carried by free paths of over 3.0 nm, in modes that hold 1.4% of the heat capacity. Half is carried by phonons that are faster than 1.8 km/s, and half by those that live longer than 1.5 ps. These medians follow whichever modes still carry the heat, so more scattering can raise them.", "By frequency, in steps of 50 cm⁻¹ from zero, the shares of the heat are 74, 18, 1, 0, 0, 0 and 2%, with 4% above 350. By branch, counted from the lowest at each wavevector, the first 6 carry 20, 28, 20, 5, 3 and 3%, and the other 30 together 21%.", "These are the 8 modes with the largest shares of the heat on this mesh of 770 wavevectors, each with its number of equivalent wavevectors, its frequency, speed and lifetime, and their joint share: branch 3 at q = (1/5, 1/11, −1/7), ×4, 20 cm⁻¹, 2.9 km/s, 7.2 ps, 2.6%; branch 3 at q = (0, 1/11, 0), ×2, 17 cm⁻¹, 3.7 km/s, 6.8 ps, 1.9%; branch 2 at q = (1/5, 1/11, 0), ×4, 17 cm⁻¹, 3.1 km/s, 4.2 ps, 1.8%; branch 2 at q = (0, 1/11, 0), ×2, 6 cm⁻¹, 1.4 km/s, 42 ps, 1.7%; branch 2 at q = (1/5, 0, 0), ×2, 11 cm⁻¹, 2.1 km/s, 12 ps, 1.4%; branch 3 at q = (1/5, 0, −1/7), ×2, 17 cm⁻¹, 3.1 km/s, 5.8 ps, 1.4%; branch 2 at q = (0, 1/11, 1/7), ×4, 17 cm⁻¹, 2.7 km/s, 4.1 ps, 1.4%; branch 3 at q = (1/5, 0, 0), ×2, 23 cm⁻¹, 3.6 km/s, 3.9 ps, 1.3%. The modes nearest Γ also stand for the longer waves that the mesh misses, so their shares, and those of the lowest frequencies, depend on the mesh. The four-phonon rates are sampled at random, so the lifetime and share of a mode that is scattered mostly that way can be far off.", "It would be 43% higher without four-phonon scattering, the same with one isotope of each element, and 1% lower by relaxation times, which treat every collision as resisting the flow. Tunnelling between modes gives 47% of it, or 0.20 W/(m K), which is left out of the shares of the heat above. Our own correction for the longest sound waves, which phono3py's mesh samples poorly, gives 5% of the conductivity. In grains of 100 nm, whose walls scatter every phonon, it is 0.40 W/(m K), or 95% as much. That includes 0.20 W/(m K) of tunnelling, which was calculated again with the walls' scattering added to the modes' widths. Of the heat in those grains, tunnelling aside, half is carried below 33 cm⁻¹ and nine tenths below 91, and the lowest three branches carry 66%. With tunnelling, the conductivity within such a grain is 0.37 W/(m K) along a, 0.43 along b and 0.34 along c. Tunnelling isn't calculated again for the mean values without four-phonon scattering and with one isotope of each element, but is held at 0.20 W/(m K).", "By the fitted force constants, the lowest optical mode at Γ is 30 cm⁻¹, moving the atoms mostly along b, with 50% of its kinetic energy on Rb (49% on Rb2) and 44% on S (29% on S2 and 16% on S1); and the lowest mode of the waves that double the cell, at q = (0, 0, 1/2), is 20 cm⁻¹, moving the atoms mostly along b, with 51% of its kinetic energy on Rb (38% on Rb2 and 13% on Rb1) and 40% on S (24% on S2 and 12% on S1). Under 40 cm⁻¹ the fit can be off by tens of cm⁻¹, and can hide a weak instability. A mode can be low because its atoms are heavy, so these shares needn't show which atom is held most loosely.", "At 600 K its phonons are strongly damped. Heat then also shifts their frequencies, which is left out, and can change the value by a third or more.", "A separate calculation of its harmonic spectrum, by frozen waves, found no imaginary mode at its own wavevectors.", "The remaining notes are on the crystal's structure and ground state.", "Learned potentials relaxed some other structures of this formula and put them higher, and DFT didn't calculate them, so one may still be lower."]}, "run_times": {"this_property": ["Drawing of randomly displaced supercells: 1 s on 4 vCPUs (Intel Xeon).", "r²SCAN+rVV10 single point, 88 runs: from 13 s (36 atoms, 6 k-points) to 2.2 min (60 atoms, 4 k-points) on 4 vCPUs, summing to 48 min.", "r²SCAN+rVV10 single point, 24 runs: from 8 s (36 atoms, 6 k-points) to 49 s (60 atoms, 9 k-points) on 16 vCPUs, summing to 7.7 min.", "r²SCAN+rVV10 single point, 10 runs (60 atoms, 6 k-points): 3 to 4 s each on one H100 GPU, summing to 31 s.", "r²SCAN DFPT permittivity and Born charges with their ground state (12 atoms, 45 k-points, further k-points of its own for the field's response): 94 s on 4 vCPUs (Intel Xeon Platinum 8488C).", "phono3py and FourPhonon, phonon Boltzmann transport with three-phonon scattering and randomly sampled four-phonon processes, after a fit of force constants to given forces (12 atoms, 770 three-phonon q-points): 6.5 min on 16 vCPUs (Intel Xeon).", "Together these used 7.1 vCPU-hours and 31 s of an H100."]}}